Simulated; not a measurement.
{"formula": "HoCo3Cu2", "space_group": "P6/mmm", "property": "electric field gradients and quadrupole couplings", "method": {"name": "r²SCAN", "program": "our DFT code", "known_error": "In our tests on 74 crystals, none a known magnet or with a U, 83 quadrupole couplings lay typically 10% from the measured ones, but small ones can be far off, and in four salts with nearly degenerate d orbitals Fe's Mössbauer splittings were mostly 1.6 to 3 times too large."}, "notes": ["The gradients are for atoms at rest. Vzz is the tensor's principal value of largest size. A coupling is the size of eQVzz/h, for the isotope's tabulated quadrupole moment Q (Stone, IAEA, INDC(NDS)-0833, 2021).", "The gradients are those of the magnetic state, whose order, uneven filling of the orbitals or slight distortion can give a site a gradient or an asymmetry that the structure's symmetry forbids. Where it makes a site's atoms differ, the largest is given. An NQR line leaves out the hyperfine field of that order, which would split it.", "In our tests on five metals of lanthanides with 4f in the core, each relaxed in both codes, our DFT code's and VASP's gradients at atoms other than the lanthanide and Pt differed by up to a quarter, and small ones and their asymmetries by more.", "Any hyperfine field from the 4f moments of Ho is left out.", "The remaining notes are on the crystal's structure and ground state.", "Ho is calculated as trivalent, with its 4f electrons held in the core, so their moment and levels are left out. Its PAW file is pslibrary's, regenerated with an added f projector that was set by agreement with VASP.", "r²SCAN puts the magnetic metals Cr, Fe and Co too low in energy beside many of their compounds, so one that has been made can seem unstable, most of all where that element is among its competing phases.", "r²SCAN can give a metal moments that are too large, or that the real one lacks, and can choose the wrong order."], "caution": "Some of these results are doubtful; see the notes after them.", "values": {"sites": {"Ho": {"Vzz_1e21_V_per_m2": null}, "Co": {"Vzz_1e21_V_per_m2": 4.97, "asymmetry": 0.42, "isotope": "59Co", "quadrupole_coupling_size_MHz": 50.5, "highest_NQR_line_MHz": 10.6}, "Cu": {"Vzz_1e21_V_per_m2": -5.85, "asymmetry": 0.0, "Vzz_axis": "along c", "isotope": "63Cu", "quadrupole_coupling_size_MHz": 31.1, "highest_NQR_line_MHz": 15.5}}}, "structure": {"cell": {"a": 4.844, "c": 4.105}, "sites": [["Ho", "1a", 0, 0, 0], ["Co", "3g", 0.5, 0, 0.5], ["Cu", "2c", "1/3", "2/3", 0]], "relaxed_in": "r²SCAN", "starting_structure": "a calculated one from the Materials Project"}, "ground_state": {"method": "r²SCAN", "program": "our DFT code", "energy_above_hull_meV_per_atom": 41, "magnetic_order_without_4f_moments": "antiferromagnetic"}, "notes_on_the_results": {"notes": ["In 10²¹ V/m², Vzz comes out as +6.28 (asymmetry 0.00) at Ho. That isn't given as a value, since the 4f electrons are frozen as a round shell, which leaves out their own gradient.", "By Löwdin's projections, Cu's d orbitals hold 9.70 electrons, and dxy + dx²−y² − (dxz + dyz)/2 − dz² is +0.03, with z along the axis of Vzz. These counts move charge from anions to cations, so they compare only between sites with like neighbours, and to about 0.03 electron. A positive imbalance makes Vzz more positive, but uneven p orbitals, which aren't counted, often outweigh it.", "At Co, a coarser mesh of k-points may change the gradient by up to a quarter, or by 0.04 × 10²¹ V/m² where it is small."]}, "run_times": {"this_property": ["Our DFT code, r²SCAN single point with electric field gradients, 2 runs (12 atoms, spin-polarised): 17 s (600 k-points) and 25 s (1,352 k-points) on 16 vCPUs (AMD EPYC).", "Our DFT code, r²SCAN single point (12 atoms, 600 k-points, spin-polarised): 16 s on 16 vCPUs (AMD EPYC).", "Together these used 15 vCPU-minutes."]}}